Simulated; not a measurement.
{"formula": "Cu2MgSiSe3S", "space_group": "Cm", "property": "Pockels effect", "method": {"name": "r²SCAN perturbation theory for χ⁽²⁾, the Raman tensors, the Born charges and the vibrations at Γ, in a clamped cell at 0 K and at low optical frequency", "program": "The DFT code, with our own scripts for combining those by Veithen, Gonze and Ghosez's formula", "known_error": "In our tests on three crystals whose gaps in r²SCAN are under 1.5 eV, CdSe's r was 0.9 times the measured one, GaAs's 1.4 times, and CuCl's had the wrong sign."}, "notes": ["r is in Voigt's notation, with x along a, y along b and z normal to both. Symmetry gives the entries that aren't listed, and all change sign in the inverted crystal.", "Each largest value is over all polarisations of the light and directions of the field. The field's sense, which isn't given, is the one that makes r positive, and its parts' signs follow that.", "A field E changes the refractive index n by −n³rE/2.", "Copper's filled 3d levels lie too high in r²SCAN, which often makes the gap far too narrow, so the electrons' response may be several times too large.", "The electrons' and the ions' parts are given for the six largest entries only.", "The remaining notes are on the crystal's structure and ground state.", "r²SCAN puts Cu's and Ag's filled d levels too high, so such a compound's gap is typically 0.6 to 1.1 eV too narrow, and can close."], "values": {"largest_r_pm_per_V": 1.35, "largest_n3r_pm_per_V": 25.0, "largest_n3r_over_the_permittivity_along_the_field_pm_per_V": 2.75, "of_the_largest_r": {"light_polarised": "at θ = 47° from z and φ = 100° from x", "field": "at θ = 66° from z and φ = 82° from x", "electrons_part_pm_per_V": 1.08, "ions_part_pm_per_V": 0.27, "clamped_permittivity_along_the_field": 9.11, "vibrations_that_give_most": [{"frequency_cm-1": 197, "part_pm_per_V": 0.3, "kinetic_energy": "75% on Se and 24% on Cu"}, {"frequency_cm-1": 288, "part_pm_per_V": 0.14, "kinetic_energy": "81% on S and 12% on Cu"}]}, "r_pm_per_V": {"r42": -1.22, "r51": 1.15, "r23": -0.74, "r13": 0.66, "r33": -0.35, "r62": 0.14, "r53": 0.1, "r11": -0.09, "r31": 0.07, "r21": 0.02}, "electrons_parts_pm_per_V": {"r42": -0.88, "r51": 0.67, "r23": -0.95, "r13": 0.74, "r33": -0.41, "r62": 0.08}, "ions_parts_pm_per_V": {"r42": -0.34, "r51": 0.48, "r23": 0.22, "r13": -0.08, "r33": 0.06, "r62": 0.06}, "refractive_indices_for_light_polarised": {"at θ = 84° from z and φ = 180° from x": 2.567, "along b": 2.6, "at θ = 6° from z and φ = 0° from x": 2.703}}, "structure": {"cell": {"a": 7.922, "b": 7.937, "c": 6.629, "beta": 126.18}, "sites": [["Cu", "4b", 0, 0.2359, 0], ["Mg", "2a", 0.4812, 0, 0.4739], ["Si", "2a", 0.9988, 0, 0.4828], ["Se", "2a", 0.6395, 0, 0.2252], ["Se", "4b", 0.1235, 0.2298, 0.7423], ["S", "2a", 0.0955, 0, 0.2384]], "relaxed_in": "r²SCAN", "starting_structure": "a calculated one from the Open Quantum Materials Database"}, "ground_state": {"method": "r²SCAN", "program": "dft", "energy_above_hull_meV_per_atom": 20, "magnetic_order": "none"}, "notes_on_the_results": {"notes": ["The electrons' response keeps r²SCAN's own gap, which is about 1.5 eV on its k-mesh, though a mesh can miss the band edges. The cell is clamped, as above its acoustic resonances, so the part that a piezoelectric strain adds is left out.", "The product n³r is largest for about the same light and field as r.", "The ratio of n³r to the clamped permittivity along the field is largest for about the same light and field as r."]}, "run_times": {"this_property": ["r²SCAN DFPT Raman tensors and χ⁽²⁾ with their ground state (8 atoms, 4×4×4 k-mesh, 448-point k-mesh for the density and further k-points of its own for the field's response): 6.5 min on 16 vCPUs (AMD EPYC).", "r²SCAN DFPT Γ-point phonons, permittivity and Born charges with their ground state (8 atoms, 128 k-points, further k-points of its own for the field's response): 67 s on 16 vCPUs (AMD EPYC).", "Together these used 2.0 vCPU-hours."]}}